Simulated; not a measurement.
{"formula": "Bi10Te3", "space_group": "R-3m", "property": "shifts of the vibrations at Γ with pressure", "method": {"name": "harmonic modes at Γ, from force constants by displacements in r²SCAN+rVV10, in cells with 2% less and more volume, with the shape and atoms relaxed", "program": "The DFT code, with our own scripts for the modes and their slopes", "known_error": "In our only test on a metal, Sb, the slope was nearly twice the measured one, while in 14 insulators without moments, half of 62 measured slopes, all under 10 cm⁻¹ per GPa, were met within 0.4."}, "notes": ["A Grüneisen parameter is −d ln ν/d ln V, and a slope is that times the frequency over the bulk modulus, both at zero pressure and 0 K.", "Under 50 cm⁻¹ neither a Grüneisen parameter nor a slope counts as a value, since a small error in the forces can change them much.", "In our tests, two codes' Grüneisen parameters differed by up to 0.15 for lines above 170 cm⁻¹, and mostly by up to 0.4 for those from 90 to 150, and none under 90 was compared. For a line near 90 cm⁻¹ that pressure softens fast, they were −5.9 and −4.4.", "In our tests on 20 non-magnetic metals in r²SCAN, 1.5 times the k-points along each axis changed the highest line's Grüneisen parameter by 3% or less in 18, and by 10 and 14% in the other two.", "The k-points can move a metal's low modes far: in our tests a denser mesh raised one by half in one metal, and made a large imaginary one real in another.", "The vibrations are calculated without spin–orbit coupling, which can shift them with such heavy atoms."], "caution": "Some of these results are doubtful; see the notes after them.", "values": {"highest_mode_slope_cm-1_per_GPa": 1.6, "highest_mode_gruneisen_parameter": 0.4, "least_gruneisen_parameter_of_modes_from_50_cm-1": -0.2, "modes": [{"frequency_cm-1": 16, "symmetry": "Eu", "allowed_in": "infrared", "gruneisen_parameter": null, "slope_cm-1_per_GPa": null, "kinetic_energy_and_motion": "Bi 80%, Te 20%"}, {"frequency_cm-1": 19, "symmetry": "Eg", "allowed_in": "Raman", "gruneisen_parameter": null, "slope_cm-1_per_GPa": null, "kinetic_energy_and_motion": "Bi 99%"}, {"frequency_cm-1": 22, "symmetry": "A2u", "allowed_in": "infrared", "gruneisen_parameter": null, "slope_cm-1_per_GPa": null, "kinetic_energy_and_motion": "Bi 74%, Te 26%"}, {"frequency_cm-1": 25, "symmetry": "A1g", "allowed_in": "Raman", "gruneisen_parameter": null, "slope_cm-1_per_GPa": null, "kinetic_energy_and_motion": "Bi 98%"}, {"frequency_cm-1": 28, "symmetry": "Eu", "allowed_in": "infrared", "gruneisen_parameter": null, "slope_cm-1_per_GPa": null, "kinetic_energy_and_motion": "Bi 97%"}, {"frequency_cm-1": 32, "symmetry": "Eg", "allowed_in": "Raman", "gruneisen_parameter": null, "slope_cm-1_per_GPa": null, "kinetic_energy_and_motion": "Bi 98%"}, {"frequency_cm-1": 39, "symmetry": "Eg", "allowed_in": "Raman", "gruneisen_parameter": null, "slope_cm-1_per_GPa": null, "kinetic_energy_and_motion": "Bi 74%, Te 26%"}, {"frequency_cm-1": 40, "symmetry": "A2u", "allowed_in": "infrared", "gruneisen_parameter": null, "slope_cm-1_per_GPa": null, "kinetic_energy_and_motion": "Bi 95%"}, {"frequency_cm-1": 46, "symmetry": "A1g", "allowed_in": "Raman", "gruneisen_parameter": null, "slope_cm-1_per_GPa": null, "kinetic_energy_and_motion": "Bi 98%; stretches Bi–Bi"}, {"frequency_cm-1": 59, "symmetry": "A1g", "allowed_in": "Raman", "gruneisen_parameter": 2.1, "slope_cm-1_per_GPa": 3.9, "kinetic_energy_and_motion": "Bi 58%, Te 42%; stretches Bi–Te"}, {"frequency_cm-1": 76, "symmetry": "Eu", "allowed_in": "infrared", "gruneisen_parameter": 2.5, "slope_cm-1_per_GPa": 6.0, "kinetic_energy_and_motion": "Te 69%, Bi 31%; stretches Bi–Te"}, {"frequency_cm-1": 93, "symmetry": "Eg", "allowed_in": "Raman", "gruneisen_parameter": -0.1, "slope_cm-1_per_GPa": -0.2, "kinetic_energy_and_motion": "Bi 60%, Te 40%; stretches Bi–Te and Bi–Bi"}, {"frequency_cm-1": 100, "symmetry": "Eg", "allowed_in": "Raman", "gruneisen_parameter": 0.4, "slope_cm-1_per_GPa": 1.3, "kinetic_energy_and_motion": "Bi 70%, Te 30%; stretches Bi–Bi"}, {"frequency_cm-1": 100, "symmetry": "Eu", "allowed_in": "infrared", "gruneisen_parameter": 0.7, "slope_cm-1_per_GPa": 2.1, "kinetic_energy_and_motion": "Te 87%; stretches Bi–Te"}, {"frequency_cm-1": 105, "symmetry": "Eu", "allowed_in": "infrared", "gruneisen_parameter": 0.2, "slope_cm-1_per_GPa": 0.7, "kinetic_energy_and_motion": "Bi 95%; stretches Bi–Bi"}, {"frequency_cm-1": 110, "symmetry": "Eg", "allowed_in": "Raman", "gruneisen_parameter": 0.3, "slope_cm-1_per_GPa": 1.1, "kinetic_energy_and_motion": "Bi 99%; stretches Bi–Bi"}, {"frequency_cm-1": 110, "symmetry": "A2u", "allowed_in": "infrared", "gruneisen_parameter": 0.8, "slope_cm-1_per_GPa": 2.6, "kinetic_energy_and_motion": "Te 94%; stretches Bi–Te"}, {"frequency_cm-1": 112, "symmetry": "Eu", "allowed_in": "infrared", "gruneisen_parameter": 0.3, "slope_cm-1_per_GPa": 1.1, "kinetic_energy_and_motion": "Bi 100%; stretches Bi–Bi"}, {"frequency_cm-1": 119, "symmetry": "A1g", "allowed_in": "Raman", "gruneisen_parameter": -0.2, "slope_cm-1_per_GPa": -0.9, "kinetic_energy_and_motion": "Bi 100%; stretches Bi–Bi"}, {"frequency_cm-1": 121, "symmetry": "A2u", "allowed_in": "infrared", "gruneisen_parameter": 0.1, "slope_cm-1_per_GPa": 0.4, "kinetic_energy_and_motion": "Bi 80%, Te 20%; stretches Bi–Bi and Bi–Te"}, {"frequency_cm-1": 125, "symmetry": "A1g", "allowed_in": "Raman", "gruneisen_parameter": 0.1, "slope_cm-1_per_GPa": 0.3, "kinetic_energy_and_motion": "Bi 99%; stretches Bi–Bi"}, {"frequency_cm-1": 125, "symmetry": "A2u", "allowed_in": "infrared", "gruneisen_parameter": 0.2, "slope_cm-1_per_GPa": 0.8, "kinetic_energy_and_motion": "Bi 92%; stretches Bi–Bi"}, {"frequency_cm-1": 128, "symmetry": "A2u", "allowed_in": "infrared", "gruneisen_parameter": 0.3, "slope_cm-1_per_GPa": 1.1, "kinetic_energy_and_motion": "Bi 70%, Te 30%; stretches Bi–Te and Bi–Bi"}, {"frequency_cm-1": 135, "symmetry": "A1g", "allowed_in": "Raman", "gruneisen_parameter": 0.4, "slope_cm-1_per_GPa": 1.6, "kinetic_energy_and_motion": "Te 53%, Bi 47%; stretches Bi–Te"}], "bulk_modulus_GPa": 32, "percent_change_of_axes_for_1_percent_of_volume": {"a": 0.15, "c": 0.7}}, "structure": {"cell": {"a": 4.479, "c": 79.281}, "sites": [["Bi", "6c", 0, 0, 0.0784], ["Bi", "6c", 0, 0, 0.151], ["Bi", "6c", 0, 0, 0.2344], ["Bi", "6c", 0, 0, 0.3083], ["Bi", "6c", 0, 0, 0.4638], ["Te", "3a", 0, 0, 0], ["Te", "6c", 0, 0, 0.3795]], "relaxed_in": "r²SCAN+rVV10", "starting_structure": "a calculated one, made by putting other elements into a structure from the Materials Project or the Crystallography Open Database and relaxing it with the learned potential PET-OMat"}, "ground_state": {"method": "r²SCAN+rVV10", "program": "dft", "energy_above_hull_meV_per_atom": 6, "magnetic_order": "none"}, "notes_on_the_results": {"notes": ["If it's really a metal, free electrons largely hide the infrared lines.", "The lowest frequency is too near zero to tell whether the crystal would distort, since for such a vibration a real one under 20 cm⁻¹ can't be told from an imaginary one.", "A separate calculation of its harmonic spectrum, by frozen waves, found no imaginary mode at its own wavevectors.", "The remaining notes are on the crystal's structure and ground state.", "The ground state's bands, in r²SCAN+rVV10, touch or overlap only slightly, and that functional can close a real gap."]}, "run_times": {"this_property": ["r²SCAN+rVV10 relaxation in a fixed cell, 7 runs (13 atoms, 100 k-points): from 8 s (5 steps) to 22 s (4 steps) on 16 vCPUs, summing to 2.0 min.", "r²SCAN+rVV10 finite-difference Γ-point phonons with their ground state, 3 runs (13 atoms, 256 k-points): 10 to 27 min each on 16 vCPUs, summing to 59 min.", "Together these used 16 vCPU-hours."]}}